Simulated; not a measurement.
{"formula": "Mn3GaC", "space_group": "Pm-3m", "property": "vacancy", "of": {"defect": "Ga vacancy", "charge": 0}, "method": {"name": "r²SCAN supercell, relaxed in a fixed cell", "program": "dft", "known_error": "In 25 pure metals the vacancy's energy was 0.3 eV from the measured one on average and up to 1.1 eV off; no alloy or metallic compound was checked, and of magnetic compounds only two oxides, whose O vacancies were 0.3 and 0.9 eV too high."}, "notes": ["It is in an antiferromagnetic supercell of 80 atoms that repeats every 11.2 Å.", "In the compound the chemical potential of Ga is at most its element's, and wherever it is lower, the vacancy costs less by as much.", "The remaining notes are on the crystal's structure and ground state.", "A non-collinear magnetic order, of which none was calculated, may be lower.", "r²SCAN can give a metal moments that are too large, or that the real one lacks, and can choose the wrong order.", "r²SCAN's large moments on Mn made several metals' volumes over 5% too large in our tests."], "caution": "The crystal's structure or ground state is in some doubt; see the notes after the results.", "structure": {"cell": {"a": 3.978}, "sites": [["Mn", "3c", 0, 0.5, 0.5], ["Ga", "1a", 0, 0, 0], ["C", "1b", 0.5, 0.5, 0.5]], "relaxed_in": "r²SCAN", "starting_structure": "a measured one from the Crystallography Open Database"}, "values": {"formation_energy_with_its_atom_put_in_its_element_eV": 2.07, "the_same_with_no_atom_moved_eV": 2.24, "element_as": "α-Ga (space group Cmce)", "change_of_net_moment_muB": 0.4}, "ground_state": {"method": "r²SCAN", "program": "dft", "energy_above_hull_meV_per_atom": 0, "magnetic_order": "antiferromagnetic"}, "notes_on_the_results": {"notes": ["Relaxing moves the nearest atoms: 12 Mn by between 0.03 Å inwards and 0.11 Å outwards.", "A learned potential (PET-OMat) gave DFT its first guess, and found no other low minimum by pushing the atoms around this vacancy.", "The remaining notes are on the crystal's structure and ground state.", "Its volume ends 6% larger than in the measured structure from which it began, which is beyond the usual error.", "In its magnetic order, a distortion strains the crystal by up to 1.9% and shifts atoms by up to 0.03 Å, which is averaged out in the structure that is given."]}, "run_times": {"this_property": ["The learned potential PET-OMat, relaxations of a supercell with a vacancy (79 atoms, 1 defect position): 52 s on 16 vCPUs (Intel Xeon).", "r²SCAN relaxation in a fixed cell, 2 runs (16 k-points, spin-polarised): 81 s (80 atoms, 5 steps) and 85 s (79 atoms, 6 steps) on 16 vCPUs (AMD EPYC).", "r²SCAN single point, 3 runs (spin-polarised): from 14 s (10 atoms, 1,152 k-points) to 3.5 min (79 atoms, 144 k-points) on 16 vCPUs (AMD EPYC), summing to 4.3 min.", "r²SCAN single point (10 atoms, 128 k-points, spin-polarised): 11 s on 4 vCPUs (AMD EPYC).", "Together these used 2.1 vCPU-hours.", "Its runs, timed or not, include those on the perfect crystal, but not any shared ones behind its element's energy."]}}